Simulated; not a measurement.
{"formula": "GdCu4Al8", "space_group": "I4/mmm", "property": "orbital make-up of the electronic states", "method": {"name": "r²SCAN, with Löwdin's projections of the states", "program": "our DFT code", "known_error": "In our tests on 61 crystals, our DFT code and VASP agreed within 0.05 eV on a centre and 1 point on a share nine times in ten, but another choice of orbitals often changes a share by 10 to 60% of itself, and typically moves a centre by 0.1 eV, or by 0.3 for an early metal's d and 0.7 for a metal's p."}, "notes": ["Our DFT code projects the states on free atoms' orbitals, made orthogonal by Löwdin's method, and our own script averages over energy, so counts and shares are approximate.", "A shell's centre is the mean energy of the middle 80% of its filled states, over all its element's atoms, and its marks are the means around their 10% and 90% points. Its count includes its share of the bonds, so a formally empty shell has one too.", "r²SCAN puts Gd's filled 4f states about 3 eV too high, and its empty ones too low.", "Energies are from the Fermi level, and states are counted down to −12 eV, or −17 for Gd 5d and Al 3p. A shell may have gaps between its marks, so its centre is a mean and needn't be a level. Weight in a distant band can pull a mark far out, and the centre too.", "Densities of states are of both spins, and are converged to about 5%, except beside narrow peaks and in dips. Those at the Fermi level are averaged over about 0.1 eV, so beside a steep edge they take in its tail.", "The rest of the states lies in shells that aren't named, such as most elements' outer s, or in no orbital, as between the atoms. Most metals' empty p shells aren't projected on, so their neighbours' counts and shares take in part of that weight.", "The d shell of Gd is wide enough to take in part of the neighbours' states, so its weight in the filled states and at the Fermi level can be too high.", "These states are calculated without spin–orbit coupling, which would split Gd 4f.", "The remaining notes are on the crystal's structure and ground state.", "r²SCAN can choose the wrong magnetic order in a metal."], "values": {"filled_shells": {"Gd 5d": {"electrons_per_atom": 2.7, "centre_eV": -2.86, "lower_mark_eV": -6.9, "upper_mark_eV": -0.6}, "Gd 4f": {"electrons_per_atom": 7.0, "centre_eV": -5.41, "lower_mark_eV": -5.5, "upper_mark_eV": -5.3}, "Cu 3d": {"electrons_per_atom": 9.7, "centre_eV": -4.39, "lower_mark_eV": -5.5, "upper_mark_eV": -3.2}, "Al 3p": {"electrons_per_atom": 2.3, "centre_eV": -4.42, "lower_mark_eV": -8.7, "upper_mark_eV": -1.2}}, "states_at_the_fermi_level_per_eV_per_atom": 0.25, "mean_states_per_eV_per_atom_in_ranges_from_the_fermi_level": {"−1.5 to 0 eV": 0.23, "−0.3 to 0 eV": 0.22, "0 to 0.3 eV": 0.25, "0 to 1.5 eV": 0.45}, "shares_at_the_fermi_level_percent": {"Al 3p": 43, "Gd 5d": 17, "Cu 3d": 8, "Gd 4f": 1, "the rest": 30}, "states_at_the_fermi_level_per_eV_per_atom_of_its_element": {"Gd 5d": 0.56, "Gd 4f": 0.049, "Cu 3d": 0.068, "Al 3p": 0.18}}, "structure": {"cell": {"a": 8.748, "c": 5.1}, "sites": [["Gd", "2a", 0, 0, 0], ["Cu", "8f", 0.25, 0.25, 0.25], ["Al", "8i", 0.3481, 0, 0], ["Al", "8j", 0.2801, 0.5, 0]], "relaxed_in": "r²SCAN", "starting_structure": "a calculated one from the Materials Project"}, "ground_state": {"method": "r²SCAN", "program": "our DFT code", "energy_above_hull_meV_per_atom": 0, "magnetic_order": "antiferromagnetic"}, "notes_on_the_results": {"notes": ["Within 1.5 eV of the Fermi level the density of states, per eV and atom and averaged over about 0.1 eV, is highest (0.84) at the upper end of that range. Within 1.5 eV of the Fermi level it is lowest (0.21) at −0.50 eV."]}, "run_times": {"this_property": ["Our DFT code, r²SCAN single point with density of states (26 atoms, 112 k-points, 832-point k-mesh for the density of states, spin-polarised): 86 s on 16 vCPUs (AMD EPYC)."]}}